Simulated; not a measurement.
{"formula": "Zr0.25Ti0.75Si", "space_group": "Pnma", "property": "random alloy", "of": {"alloy": "Zr1-xTixSi", "x": 0.75}, "method": {"name": "r²SCAN on a special quasirandom cell of 64 atoms, at 0 K and without the entropy of mixing", "program": "The DFT code, and icet 4.0 for the arrangement", "known_error": "We have no test on such alloys, and in our tests on eight alloys of two metals, the mixing energy missed the measured or fitted one by 17 meV per atom on average, and by 48 in Cu–Au."}, "notes": ["Neither end member was found to have moments, and the cell was calculated without spin.", "The distances are means over each shared site's 7 nearest atoms.", "The formation energy is relative to ω-Zr (lower in r²SCAN than its usual form), ω-Ti (lower in r²SCAN than its usual form) and diamond Si."], "values": {"mixing_energy_meV_per_atom": 30.4, "interaction_parameter_eV_per_shared_site": 0.324, "formation_energy_eV_per_atom": -0.812, "density_g_per_cm3": 4.64, "volume_Å3_per_atom": 15.54, "volume_above_vegards_law_percent": 0.7, "mean_nearest_neighbour_distances_Å": {"Zr–Si": 2.71, "Ti–Si": 2.65}}, "structure": {"cell": {"a": 6.654, "b": 3.675, "c": 5.084}, "sites": [[{"Zr": 0.25, "Ti": 0.75}, "4c", 0.1758, 0.25, 0.1272], ["Si", "4c", 0.0437, 0.25, 0.6427]], "relaxed_in": "r²SCAN", "starting_structure": "one between the relaxed ZrSi and TiSi, both begun in the structure of ZrSi, which is a calculated one from the Materials Project"}, "ground_state": {"method": "r²SCAN", "program": "dft", "energy_above_hull_meV_per_atom": 30}, "notes_on_the_results": {"notes": ["The mixing energy takes the end members on the cell's own k-points, and would be 30.6 meV per atom with them on their usual meshes. In our tests on small cells of metals, the k-points left errors of up to 4 meV per atom in the mixing energy.", "The structure is the supercell's average, in ZrSi's symmetry, and the atoms lie up to 0.14 Å from its sites. A learned potential took the relaxation's first steps, and DFT finished it.", "Another structure of this formula, one from OQMD in space group Pm, lies 4 meV per atom below the crystal, which counts as a tie, and has nearly the same volume."]}, "run_times": {"this_property": ["r²SCAN single point, 5 runs (8 atoms): from 4 s (224 k-points, light settings) to 8 s (630 k-points) on 4 vCPUs (AMD EPYC), summing to 30 s.", "r²SCAN relaxation (8 atoms, 280 k-points, 5 steps): 5 s on 16 vCPUs (AMD EPYC).", "r²SCAN single point with band energies, 2 runs (8 atoms, 320 k-points): 6 s (bands at 282 k-points) and 7 s (bands at 852 k-points) on 16 vCPUs (AMD EPYC).", "r²SCAN single point with band energies, 2 runs (8 atoms, 320 k-points): 5 s (bands at 20 k-points) and 6 s (bands at 30 k-points) on 4 vCPUs (AMD EPYC).", "The learned potential PET-MAD, first guess at the structure, which DFT may not use (8 atoms): 12 s on 4 vCPUs (Intel Xeon).", "r²SCAN single point, 7 runs (8 atoms): from 9 s (280 k-points, light settings) to 57 s (960 k-points) on 4 vCPUs (Intel Xeon), summing to 2.9 min.", "r²SCAN single point (64 atoms, 120 k-points): 4.9 min on 16 vCPUs (Intel Xeon).", "r²SCAN relaxation, 3 runs: from 11 s (8 atoms, 700 k-points, 4 steps) to 3.5 min (64 atoms, 48 k-points, 4 steps) on 16 vCPUs (Intel Xeon), summing to 4.0 min.", "r²SCAN single point with band energies, 2 runs (8 atoms, 360 k-points): 7 s (bands at 320 k-points) and 9 s (bands at 970 k-points) on 16 vCPUs (Intel Xeon).", "r²SCAN single point with band energies, 2 runs (8 atoms, 360 k-points): 13 s (bands at 40 k-points) and 19 s (bands at 52 k-points) on 4 vCPUs (Intel Xeon).", "The learned potential PET-MAD, relaxations of the shaken end members, with the choice of their supercell, 2 runs: 34 s (64 atoms) and 44 s (96 atoms) on 4 vCPUs (AMD EPYC).", "HSE06 single point with band energies, 2 runs (8 atoms, bands at 8 k-points): 17 s (128 k-points) and 23 s (108 k-points) on 16 vCPUs (Intel Xeon).", "icet and the learned potential PET-MAD, search for a special quasirandom structure, and its relaxation to start DFT from (64 atoms): 32 s on 4 vCPUs (AMD EPYC).", "Together these used 3.1 vCPU-hours.", "Its runs, timed or not, include those on its pure end members."]}}